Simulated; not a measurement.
{"title": "First ligand exchange, on hydroxylated β-Ga₂O₃(010), with 5.8 terminal OH and 5.8 bridging OH per nm²: SiCl₄ binds at O–H and loses Cl as HCl", "sort": "first ligand exchange", "process": "Steps of this sort occur in a precursor's half-cycle of atomic layer deposition. These molecules and this surface are one of many combinations that were calculated for comparison, and need not be a working process.", "equation": "O–H* + SiCl₄ → O–SiCl₃* + HCl", "notation": "A star marks what is bound to the surface.", "surface": "hydroxylated β-Ga₂O₃(010), with 5.8 terminal OH and 5.8 bridging OH per nm²", "molecules": ["SiCl₄, silicon tetrachloride", "HCl, hydrogen chloride"], "series": [{"series": "on several surfaces: SiCl₄ binds at X–H and loses Cl as HCl", "what_changes": "the surface", "here": "hydroxylated β-Ga₂O₃(010), with 5.8 terminal OH and 5.8 bridging OH per nm²"}, {"series": "on hydroxylated β-Ga₂O₃(010), with 5.8 terminal OH and 5.8 bridging OH per nm²: MCl₄ binds at O–H and loses Cl as HCl", "what_changes": "the central atom M", "here": "Si"}, {"series": "on hydroxylated β-Ga₂O₃(010), with 5.8 terminal OH and 5.8 bridging OH per nm²: a precursor of Si binds at O–H and loses Cl as HCl", "what_changes": "the rest of the precursor", "here": "SiCl₄"}], "method": {"slab": "The slab was cut from the bulk crystal, with 6 planes, of which the lowest 2 are held. Water was split on it, at places that were sought with the learned potential PET-MAD and ranked in r²SCAN+rVV10. Its back has the same ending, which is held too. The cell has r²SCAN+rVV10's own lattice constants. For this record DFT relaxed all but the 64 held atoms of the slab's 168 (Ga₄₈H₃₂O₈₈), in a periodic cell of 11.59 by 12.21 Å at 104° (1.37 nm²) that is 30 Å high. Any DFT that went into making the slab beforehand, as for its lattice constants, was done in our DFT code, another plane-wave PAW code.", "dft": "Plane-wave PAW DFT in VASP 6.6.1, with a cutoff of 500 eV, the Γ point alone, Gaussian smearing of 0.01 eV and a dipole correction. Each gas is one molecule in a box, at the same cutoff. The PAW datasets are VASP's Cl_h, Ga_d, H_GW, O_GW_new and Si, whose projectors are applied in real space on slabs. Structures were converged on r²SCAN+rVV10's own forces, to 0.03 eV/Å unless a doubt says otherwise, by our optimiser, in which a learned potential only chooses the next point, or for some of this step's minima by a preconditioned L-BFGS on DFT's forces alone. Each energy is then a single point from a fresh start, with its total moment held at a whole number. Where a closed shell on a slab had orbitals that polarise easily, or a narrow gap, a start with opposed moments was tried too, and a triplet if that won, if the gap was narrow or, in r²SCAN+rVV10, if one atom had filled and empty levels close together. A molecule with a small gap was tried at other total moments. Other methods began from r²SCAN+rVV10's moments, and on a slab kept an open shell's total. The lowest state is given, and that search can miss a lower one. The values in HSE06-D3(BJ), rev-vdW-DF2 and RPBE are such single points on r²SCAN+rVV10's structures, and not those methods' own minima or saddles. RPBE has no dispersion term, so can put a state that dispersion binds, as it does a large adsorbed molecule, far too high. Short launches in RPBE start each run, seed its spins, and print the charges of r²SCAN+rVV10's orbitals, which they then hold still. Their energies and forces, of which VASP can warn, aren't used.", "search": "Paths were searched with the potential PET-MAD (PET-MAD-S 1.6, learned from r²SCAN without spin), with D3(BJ) added. From 22 choices of reacting atoms it relaxed 276 poses with the bonds half made, tried to climb from 37 of them to saddles, and drove the bonds from 20 other starts, and found 12 paths, repeats included. The choices were of these sorts: at an OH bonded to one Ga, with that group's own hydrogen; at an OH bonded to one Ga, with the proton of a neighbour, an OH bonded to one Ga; at an OH bonded to one Ga, with the proton of a neighbour, an OH bonded to two Ga. A second learned potential made 175 further searches for saddles and relaxed 200 poses of the adsorbed gas. 8 of the lowest paths were then tried in DFT. The record gives one that runs downhill from the gas if there is one, and otherwise the lowest, preferring those without side reactions. Each saddle has a negative curvature in DFT, and was followed down on both sides. A lower path, or another reaction altogether, may exist. Any barrier between the gas and the path's start wasn't searched for in DFT. For the product, DFT also began from a like step's form, with this step's elements put in and relaxed on a learned potential.", "zero_point_terms": "They are harmonic, from the vibrations of 13 atoms at and around the reacting bonds, with all the others held. Each is for r²SCAN+rVV10's own states, and needn't suit a method whose value is between others. DFT's are from central differences of 0.03 Å, which soften the turning of an X–H, so that a free H₂'s or HF's reads up to about 200i cm⁻¹. "}, "known_errors": ["This sort of step missed our check against measurements. Against 4 measured apparent activation energies, of silanes with silica's OH and of water with Al–CH₃, with zero-point terms added, r²SCAN+rVV10 was off by 0.27 eV on average (31% of their mean size), and too low in 2. On the same structures the error was 0.26 eV (30%) in HSE06-D3(BJ), 0.28 eV (33%) in rev-vdW-DF2, 0.48 eV (56%) in RPBE. Of 5 differences over 0.3 eV between those cases, r²SCAN+rVV10 had the right sign in 3, and was off by 0.45 eV (55%) on average. One reference was measured in supercritical CO₂, and one is our slope through two measured rates. No barrier of a metal precursor, or on a nitride, was checked. As a rough test of energies, one molecule's ligand exchanges in r²SCAN+rVV10 released this share of a whole cycle's measured heat, which includes the film's condensation: 72% for Al₂O₃. These checks, and any counts of repeated searches, are from calculations in our DFT code, another code. On our DFT code's structures for 81 cases, VASP's barriers and energies differed from that code's by a mean 0.016 eV in r²SCAN+rVV10 (1.4% of their mean size), by 0.009 eV or less in HSE06-D3(BJ) and RPBE (under 1%), and by 0.031 eV in rev-vdW-DF2 (3%). In the 38 quickest of 64 cases that were repeated whole, r²SCAN+rVV10's values differed by a median 0.013 eV (1%). But three of those searches ended with another path or site, and had values up to fourfold, or 1.5 eV, apart.", "In 97 random steps of this kind, searched with one potential, a second search with twice the tries found a path more than 0.1 eV lower, or one with no barrier, in 16, where barriers averaged 0.9 eV. Three slower ones hadn't ended, and neither search can find a mechanism that wasn't among its routes.", "In our DFT code, a finer k-mesh moved barriers and reaction energies by under 0.01 eV on average (under 1%), and by 0.17 eV at most.", "Energies are electronic ones, extrapolated to no smearing, with no zero-point, thermal or entropy terms and no spin–orbit coupling. They hold for this slab and coverage, and the slab's size wasn't varied for this case."], "doubts": ["Some of these results are doubtful; see the notes after them."], "reacting_bonds": {"site_and_mechanism": "at an OH bonded to one Ga, with that group's own hydrogen", "bonds_to_form": ["H168–Cl170", "Si169–O154"], "bonds_to_break": ["O154–H168", "Si169–Cl170"]}, "outcome": "Two saddles were found on the path.", "values": [{"quantity": "barrier", "definition": "The energy of saddle 1 less that of the adsorbed complex. It's the path's largest rise from a minimum to a later saddle. The path itself starts 0.69 eV above the latter, and no barrier between those two was calculated. In RPBE, another of the path's saddles or minima gives a larger value, which is the one given.", "eV": {"r²SCAN+rVV10": 0.84, "HSE06-D3(BJ)": 0.91, "rev-vdW-DF2": 0.68, "RPBE": 0.26}, "agreement": "The slab's 3 methods with dispersion span 0.23 eV, or 27% of r²SCAN+rVV10's value.", "zero_point_term_to_add_eV": {"r²SCAN+rVV10": 0.0}}, {"quantity": "saddle's energy from the gas", "definition": "The energy of saddle 1 less that of the reactants apart. It's negative where the saddle lies below the gas's level.", "eV": {"r²SCAN+rVV10": -0.35, "HSE06-D3(BJ)": -0.35, "rev-vdW-DF2": -0.26, "RPBE": 0.86}, "agreement": "The slab's 3 methods with dispersion agree on the sign, and span 0.09 eV, or 26% of r²SCAN+rVV10's value. RPBE, without dispersion, has the opposite sign to r²SCAN+rVV10.", "zero_point_term_to_add_eV": {"r²SCAN+rVV10": 0.03}}, {"quantity": "reverse barrier, out of an earlier well", "definition": "The energy of saddle 1 less that of intermediate 1. It's the largest such rise on the way back from the path's end. Intermediate 1 comes before the step's own change is complete, and from the path's end back to it the largest rise is only 0.11 eV in r²SCAN+rVV10.", "eV": {"r²SCAN+rVV10": 1.07, "HSE06-D3(BJ)": 1.08, "rev-vdW-DF2": 0.91, "RPBE": 0.68}, "agreement": "The slab's 3 methods with dispersion span 0.17 eV, or 16% of r²SCAN+rVV10's value.", "zero_point_term_to_add_eV": {"r²SCAN+rVV10": 0.0}}, {"quantity": "largest rise", "definition": "Each method's own largest rise from one state to a later one, between the reactants and the products, among the states that it calculated. In r²SCAN+rVV10 it's from the adsorbed complex to saddle 1.", "eV": {"r²SCAN+rVV10": 0.84, "HSE06-D3(BJ)": 0.91, "rev-vdW-DF2": 0.68, "RPBE": 1.14}, "agreement": "The slab's 3 methods with dispersion span 0.23 eV, or 27% of r²SCAN+rVV10's value.", "zero_point_term_to_add_eV": {"r²SCAN+rVV10": 0.0}}, {"quantity": "adsorption energy", "definition": "The energy of the adsorbed complex less that of the reactants apart. It's negative where the gas binds. The value includes a change of the surface's own, in which O136–H148 and O137–H149 parted. Places near the reacting sites were searched, and DFT also began from the lowest pose of a separate search over the whole face.", "eV": {"r²SCAN+rVV10": -1.2, "HSE06-D3(BJ)": -1.26, "rev-vdW-DF2": -0.94, "RPBE": 1.14}, "agreement": "The slab's 3 methods with dispersion agree on the sign, and span 0.32 eV, or 27% of r²SCAN+rVV10's value. RPBE, without dispersion, has the opposite sign to r²SCAN+rVV10.", "zero_point_term_to_add_eV": {"r²SCAN+rVV10": 0.03}}, {"quantity": "reaction energy", "definition": "The energy of the products apart less that of the reactants apart. It's negative where the step releases energy. The surface after was relaxed from this path's end, and may not be in its lowest form.", "eV": {"r²SCAN+rVV10": -0.72, "HSE06-D3(BJ)": -0.78, "rev-vdW-DF2": -0.59, "RPBE": 0.06}, "agreement": "The slab's 3 methods with dispersion agree on the sign, and span 0.19 eV, or 26% of r²SCAN+rVV10's value. RPBE, without dispersion, has the opposite sign to r²SCAN+rVV10.", "zero_point_term_to_add_eV": {"r²SCAN+rVV10": -0.12}}, {"quantity": "reaction energy to the lowest product found", "definition": "The same equation's energy, to the lowest product found, which DFT relaxed from a form that this or a like step had reached. This case's series take this value. Its route or site, before it relaxed: with a six-fold Si on three O, two of which keep their H, and two Cl bridging to Ga. In it O136 is bonded to Si169, Ga110 and Ga128; O154 is bonded to H168, Si169 and Ga126; O156 is bonded to H162, Si169 and Ga128; Si169 is bonded to O136, O154, O156, Cl173, Cl172 and Cl171. It's the lower of the two in r²SCAN+rVV10, but in RPBE the product of the plain reaction energy lies lower.", "eV": {"r²SCAN+rVV10": -1.04, "HSE06-D3(BJ)": -1.09, "rev-vdW-DF2": -0.82, "RPBE": 0.52}, "agreement": "The slab's 3 methods with dispersion agree on the sign, and span 0.27 eV, or 26% of r²SCAN+rVV10's value. RPBE, without dispersion, has the opposite sign to r²SCAN+rVV10."}, {"quantity": "reaction energy before anything leaves", "definition": "The energy of the path's end less that of the reactants apart.", "eV": {"r²SCAN+rVV10": -1.14, "HSE06-D3(BJ)": -1.16, "rev-vdW-DF2": -0.97, "RPBE": 0.17}, "agreement": "The slab's 3 methods with dispersion agree on the sign, and span 0.19 eV, or 17% of r²SCAN+rVV10's value. RPBE, without dispersion, has the opposite sign to r²SCAN+rVV10.", "zero_point_term_to_add_eV": {"r²SCAN+rVV10": -0.06}}, {"quantity": "desorption energy of what leaves", "definition": "The energy of the products apart less that of the path's end. It includes the surface's relaxation afterwards, and no barrier to it was searched for.", "eV": {"r²SCAN+rVV10": 0.42, "HSE06-D3(BJ)": 0.38, "rev-vdW-DF2": 0.39, "RPBE": -0.11}, "agreement": "The slab's 3 methods with dispersion agree on the sign, and span 0.04 eV, or 10% of r²SCAN+rVV10's value. RPBE, without dispersion, has the opposite sign to r²SCAN+rVV10.", "zero_point_term_to_add_eV": {"r²SCAN+rVV10": -0.05}}], "rate_constants": {"about": "log₁₀ of rates in s⁻¹ over one saddle at one site, by harmonic transition-state theory. Each takes its method's energies, and r²SCAN+rVV10's quantum vibrations of the atoms that the zero-point terms cover, with those under 50 cm⁻¹ raised to that. The spread is that of the methods with dispersion. It isn't the whole error, since tunnelling, other paths, anharmonic motion and the other atoms' entropy are left out. None is given where a barrier is too low for the theory, or from a molecule that the method binds by under 3kT. They haven't been checked against measurements, and aren't rates of growth or etching.", "tables": [{"of": "From the gas over saddle 1. It's for a free site and an ideal gas at 1 Torr, and holds while adsorbed molecules mostly desorb again. None is given where they would mostly fill the site.", "rates": [{"celsius": 100, "log10_per_second": {"r²SCAN+rVV10": null, "HSE06-D3(BJ)": null, "rev-vdW-DF2": 3.4, "RPBE": -11.7}}, {"celsius": 200, "log10_per_second": {"r²SCAN+rVV10": 3.9, "HSE06-D3(BJ)": 3.8, "rev-vdW-DF2": 2.9, "RPBE": -9.0}, "spread_in_decades": 1.0}, {"celsius": 300, "log10_per_second": {"r²SCAN+rVV10": 3.4, "HSE06-D3(BJ)": 3.3, "rev-vdW-DF2": 2.6, "RPBE": -7.3}, "spread_in_decades": 0.8}, {"celsius": 400, "log10_per_second": {"r²SCAN+rVV10": 3.1, "HSE06-D3(BJ)": 3.0, "rev-vdW-DF2": 2.4, "RPBE": -6.0}, "spread_in_decades": 0.7}]}, {"of": "From the adsorbed complex over saddle 1. The molecule can desorb instead, so this doesn't rank gases by how readily they react. In RPBE another saddle or minimum gives a larger rise, so there the step is probably slower.", "rates": [{"celsius": 100, "log10_per_second": {"r²SCAN+rVV10": 2.5, "HSE06-D3(BJ)": 1.5, "rev-vdW-DF2": 4.7, "RPBE": null}, "spread_in_decades": 3.2}, {"celsius": 200, "log10_per_second": {"r²SCAN+rVV10": 5.0, "HSE06-D3(BJ)": 4.2, "rev-vdW-DF2": 6.7, "RPBE": null}, "spread_in_decades": 2.5}, {"celsius": 300, "log10_per_second": {"r²SCAN+rVV10": 6.6, "HSE06-D3(BJ)": 5.9, "rev-vdW-DF2": 8.0, "RPBE": null}, "spread_in_decades": 2.1}, {"celsius": 400, "log10_per_second": {"r²SCAN+rVV10": 7.7, "HSE06-D3(BJ)": 7.1, "rev-vdW-DF2": 8.9, "RPBE": null}, "spread_in_decades": 1.8}]}, {"of": "Backwards from intermediate 1 over saddle 1.", "rates": [{"celsius": 100, "log10_per_second": {"r²SCAN+rVV10": -2.0, "HSE06-D3(BJ)": -2.2, "rev-vdW-DF2": 0.1, "RPBE": null}, "spread_in_decades": 2.3}, {"celsius": 200, "log10_per_second": {"r²SCAN+rVV10": 1.1, "HSE06-D3(BJ)": 1.0, "rev-vdW-DF2": 2.7, "RPBE": null}, "spread_in_decades": 1.7}, {"celsius": 300, "log10_per_second": {"r²SCAN+rVV10": 3.1, "HSE06-D3(BJ)": 3.0, "rev-vdW-DF2": 4.4, "RPBE": null}, "spread_in_decades": 1.4}, {"celsius": 400, "log10_per_second": {"r²SCAN+rVV10": 4.5, "HSE06-D3(BJ)": 4.4, "rev-vdW-DF2": 5.6, "RPBE": null}, "spread_in_decades": 1.2}]}]}, "notes": ["Where two minima follow each other on the path, the saddle between them wasn't located. They can differ in conformation or in bonding.", "HSE06-D3(BJ)'s exact exchange is on VASP's coarser grid (PRECFOCK = Fast). "], "states": {"about": "All of these are r²SCAN+rVV10's, unless a key names another method. An atom's number is its place in the cell, and a bonded neighbour is any atom within about 1.3 times the sum of the covalent radii, which at a saddle can be a mere contact. Energies count from the surface before the step, with any arriving gas far away. An imaginary wavenumber is from DFT's curvature along a direction that the optimiser's model gave, so its size is roughly a lower limit. Stiff vibrations are the harmonic ones above 1300 cm⁻¹, of the atoms around the reacting bonds alone. A slab's gap and edges are those of the whole thin slab at its k-points, surface states and underside included, so they aren't the material's own. Where a molecule has no bound empty level, its LUMO is a state of its box. The dipole is the whole cell's, and is positive where its positive end is on top. Bader's charges are from VASP's smooth valence density, in basins that critic2 found, and in tests lay up to 0.23 e from those of our DFT code (about 6% of Si's, and 10% of H's). ", "in_order": [{"state": "the surface before the step", "is": "a minimum", "lengths_Å": {"O154–H168": 0.96}, "stiff_vibrations_per_cm": [2922, 3266, 3826], "bonded_neighbours_Å": {"O154": "H168 0.96, Ga126 1.90", "H168": "O154 0.96"}, "bader_charges_e": {"O154": -1.31, "H168": 0.64}, "gap_eV": {"r²SCAN+rVV10": 3.4, "HSE06-D3(BJ)": 4.62}, "band_edges_from_the_vacuum_eV": {"r²SCAN+rVV10": {"highest_filled": -6.92, "lowest_empty": -3.52}, "HSE06-D3(BJ)": {"highest_filled": -7.79, "lowest_empty": -3.17}}, "dipole_e_Å": -0.05}, {"state": "the arriving gas", "is": "a molecule of SiCl₄", "lengths_Å": {"Si169–Cl170": 2.02}, "bonded_neighbours_Å": {"Si169": "Cl171 2.02, Cl173 2.02, Cl172 2.02, Cl170 2.02", "Cl170": "Si169 2.02"}, "bader_charges_e": {"Si169": 2.91, "Cl170": -0.73}, "homo_lumo_gap_eV": {"r²SCAN+rVV10": 7.12, "HSE06-D3(BJ)": 7.92}}, {"state": "the adsorbed complex", "is": "a minimum off the path, the lowest that was found with the gas whole, which may lie at another site", "energy_eV": -1.2, "lengths_Å": {"Si169–Cl170": 2.33, "Si169–O136": 1.75, "Si169–O137": 1.75}, "stiff_vibrations_per_cm": [1333, 1606, 3006, 3030, 3597], "bonded_neighbours_Å": {"O136": "Si169 1.75, Ga110 1.91, Ga128 2.04", "O137": "Si169 1.75, Ga116 1.91, Ga125 2.03", "Si169": "O136 1.75, O137 1.75, Cl172 2.18, Cl173 2.18, Cl171 2.33, Cl170 2.33", "Cl170": "Si169 2.33"}, "bader_charges_e": {"O136": -1.43, "O137": -1.43, "Si169": 2.97, "Cl170": -0.71, "sum over the atoms from the gas": 0.15}, "gap_eV": {"r²SCAN+rVV10": 3.34, "HSE06-D3(BJ)": 4.39}, "dipole_e_Å": -0.42, "other_bonds_since_the_reactants": "Ga125–Cl173, Ga128–Cl172, O136–Si169, O137–Si169, H148–O154 and H149–O155 formed, and O136–H148 and O137–H149 parted"}, {"state": "the path's start", "is": "a minimum", "energy_eV": -0.5, "lengths_Å": {"H168–Cl170": 3.84, "Si169–O154": 3.23, "O154–H168": 0.97, "Si169–Cl170": 2.04}}, {"state": "saddle 1", "is": "a saddle", "energy_eV": -0.35, "lengths_Å": {"H168–Cl170": 3.56, "Si169–O154": 2.39, "O154–H168": 0.97, "Si169–Cl170": 2.08}, "angles_deg": {"O154–H168–Cl170": 37, "Si169–Cl170–H168": 53, "H168–O154–Si169": 107, "Cl170–Si169–O154": 79}, "stiff_vibrations_per_cm": [2894, 3231, 3639], "bonded_neighbours_Å": {"O154": "H168 0.97, Ga126 1.91", "H168": "O154 0.97", "Si169": "Cl171 2.02, Cl173 2.04, Cl172 2.07, Cl170 2.08", "Cl170": "Si169 2.08"}, "bader_charges_e": {"O154": -1.31, "H168": 0.63, "Si169": 2.88, "Cl170": -0.72}, "gap_eV": {"r²SCAN+rVV10": 3.43, "HSE06-D3(BJ)": 4.66}, "dipole_e_Å": -0.53}, {"state": "intermediate 1", "is": "a minimum", "energy_eV": -1.42, "lengths_Å": {"H168–Cl170": 3.87, "Si169–O154": 1.65, "O154–H168": 1.04, "Si169–Cl170": 3.57}, "stiff_vibrations_per_cm": [1337, 2470, 2953, 3688], "bonded_neighbours_Å": {"O154": "H168 1.04, Si169 1.65, Ga126 2.33", "H168": "O154 1.04", "Si169": "O154 1.65, Cl172 2.00, Cl173 2.01, Cl171 2.05", "Cl170": "Ga126 2.25"}, "bader_charges_e": {"O154": -1.5, "H168": 0.67, "Si169": 2.99, "Cl170": -0.64}, "gap_eV": {"r²SCAN+rVV10": 3.28, "HSE06-D3(BJ)": 4.34}, "dipole_e_Å": -0.27, "other_bonds_since_the_reactants": "Ga126–Cl170 formed, and Ga126–O154 parted"}, {"state": "intermediate 2", "is": "a minimum", "energy_eV": -1.32, "lengths_Å": {"H168–Cl170": 2.05, "Si169–O154": 1.61, "O154–H168": 0.99, "Si169–Cl170": 4.05}, "other_bonds_since_the_reactants": "Ga126–Cl170 formed, and Ga126–O154 parted"}, {"state": "saddle 2", "is": "a saddle", "energy_eV": -1.03, "lengths_Å": {"H168–Cl170": 1.51, "Si169–O154": 1.61, "O154–H168": 1.25, "Si169–Cl170": 3.75}, "angles_deg": {"O154–H168–Cl170": 162, "Si169–Cl170–H168": 15, "H168–O154–Si169": 108, "Cl170–Si169–O154": 40}, "imaginary_wavenumber_per_cm": 235, "stiff_vibrations_per_cm": [1341, 2658, 3282], "bonded_neighbours_Å": {"O154": "H168 1.25, Si169 1.61, Ga126 2.03", "H168": "O154 1.25, Cl170 1.51", "Si169": "O154 1.61, Cl172 2.01, Cl173 2.03, Cl171 2.05", "Cl170": "H168 1.51"}, "bader_charges_e": {"O154": -1.46, "H168": 0.52, "Si169": 2.99, "Cl170": -0.6}, "gap_eV": {"r²SCAN+rVV10": 3.42, "HSE06-D3(BJ)": 4.65}, "dipole_e_Å": -0.47}, {"state": "the path's end", "is": "a minimum", "energy_eV": -1.14, "lengths_Å": {"H168–Cl170": 1.31, "Si169–O154": 1.58, "O154–H168": 1.81, "Si169–Cl170": 3.85}, "stiff_vibrations_per_cm": [2498, 2672, 3329], "bonded_neighbours_Å": {"O154": "Si169 1.58, Ga126 1.90", "H168": "Cl170 1.31", "Si169": "O154 1.58, Cl172 2.02, Cl173 2.04, Cl171 2.07", "Cl170": "H168 1.31"}, "bader_charges_e": {"O154": -1.49, "H168": 0.39, "Si169": 2.99, "Cl170": -0.4}, "gap_eV": {"r²SCAN+rVV10": 3.42, "HSE06-D3(BJ)": 4.65}, "dipole_e_Å": -0.51}, {"state": "the surface after the step", "is": "a minimum", "lengths_Å": {"Si169–O154": 1.56}, "stiff_vibrations_per_cm": [2658, 3428], "bonded_neighbours_Å": {"O154": "Si169 1.56, Ga126 1.85", "Si169": "O154 1.56, Cl172 2.02, Cl173 2.04, Cl171 2.09"}, "bader_charges_e": {"O154": -1.5, "Si169": 3.0}, "gap_eV": {"r²SCAN+rVV10": 3.42, "HSE06-D3(BJ)": 4.65}, "band_edges_from_the_vacuum_eV": {"r²SCAN+rVV10": {"highest_filled": -7.45, "lowest_empty": -4.03}, "HSE06-D3(BJ)": {"highest_filled": -8.34, "lowest_empty": -3.69}}, "dipole_e_Å": -0.46}, {"state": "the leaving gas", "is": "a molecule of HCl", "lengths_Å": {"H168–Cl170": 1.28}, "stiff_vibrations_per_cm": [2975], "bonded_neighbours_Å": {"H168": "Cl170 1.28", "Cl170": "H168 1.28"}, "bader_charges_e": {"H168": 0.3, "Cl170": -0.3}, "homo_lumo_gap_eV": {"r²SCAN+rVV10": 7.79, "HSE06-D3(BJ)": 8.3}}]}, "structures": {"about": "Positions in Å of the reacting groups and the atoms that hold them, with the vacuum along +z. The slab is periodic in its plane, so two bonded atoms may be printed a cell apart. The minima and saddles are r²SCAN+rVV10's.", "the path's start": "Ga126 9.02 4.01 15.58; O154 10.26 4.25 16.97; H168 10.84 3.48 17.04; Si169 8.68 4.01 19.78; Cl170 7.29 4.24 18.30; Cl171 9.87 5.62 19.90; Cl172 7.64 3.83 21.51; Cl173 9.72 2.30 19.49", "saddle 1": "Ga126 8.96 4.01 15.60; O154 10.21 4.17 17.04; H168 10.86 3.45 16.96; Si169 9.27 4.02 19.23; Cl170 7.56 4.18 18.06; Cl171 10.41 5.67 19.49; Cl172 8.33 3.88 21.06; Cl173 10.26 2.24 19.18", "saddle 2": "Ga126 8.90 4.00 15.59; O154 9.84 3.91 17.38; H168 8.69 3.79 17.83; Si169 10.86 4.01 18.62; Cl170 7.18 3.80 17.94; Cl171 12.83 4.03 18.04; Cl172 10.53 5.66 19.72; Cl173 10.63 2.37 19.79", "the path's end": "Ga126 8.96 3.99 15.59; O154 9.73 3.90 17.32; H168 8.21 3.29 18.09; Si169 10.71 4.03 18.56; Cl170 6.97 3.12 18.49; Cl171 12.71 4.10 18.04; Cl172 10.34 5.66 19.69; Cl173 10.54 2.38 19.74"}, "notes_on_the_results": {"doubts": ["The path's start lies 0.69 eV above the adsorbed complex. No path up to it was converged, so a higher saddle may lie there. Or a much easier way may start from that complex.", "By the adsorbed complex, O136–H148 and O137–H149 parted too. The equation doesn't show that, and the energies include it."]}, "run_times": ["search for the step's paths with the learned potential PET-MAD and D3(BJ) (173 atoms): 12,784 s on 16 vCPUs (Intel Xeon).", "first guesses at the step's saddles with the learned potential PET-MAD and D3(BJ) (173 atoms): 501 s on 16 vCPUs (Intel Xeon).", "searches for saddles and their ends with a learned potential, and not DFT, 3 runs (173 atoms): 48 to 544 s each on one shared H100.", "turning groups about their bonds, with no energies: 5 s on 4 vCPUs (AMD EPYC).", "relaxations with a learned potential, and not DFT, 2 runs (171 to 173 atoms): 21 to 41 s each on one shared H100.", "checks of the proposed structures with the learned potential PET-MAD and D3(BJ), 2 runs (173 atoms): 45 to 552 s each on 8 vCPUs (AMD EPYC, Intel Xeon).", "r²SCAN+rVV10 relaxation in VASP, with the learned potential PET-MAD choosing the steps, 11 runs (168 to 173 atoms): 972 to 3,590 s each on 32 vCPUs (AMD EPYC, Intel Xeon).", "r²SCAN+rVV10 single point in VASP, after a rough start in RPBE, 18 runs (168 to 173 atoms): 730 to 4,006 s each on 32 vCPUs (AMD EPYC, Intel Xeon).", "r²SCAN+rVV10 relaxation of a molecule in VASP, with the learned potential PET-MAD choosing the steps, 2 runs (2 to 5 atoms): 38 to 163 s each on 8 vCPUs (AMD EPYC).", "r²SCAN+rVV10 single point of a molecule in VASP, after a rough start in RPBE, 2 runs (2 to 5 atoms): 91 to 101 s each on 8 vCPUs (AMD EPYC).", "r²SCAN+rVV10 search for saddles and their ends in VASP, with the learned potential PET-MAD choosing the steps (173 atoms): 41,184 s on 32 vCPUs (Intel Xeon).", "search for the lowest product with the learned potential PET-MAD and D3(BJ) (173 atoms): 740 s on 16 vCPUs (AMD EPYC).", "relaxations with the learned potential PET-MAD and D3(BJ) (171 atoms): 165 s on 16 vCPUs (Intel Xeon).", "r²SCAN+rVV10 relaxation in VASP, by a preconditioned L-BFGS (171 atoms): 3,457 s on 32 vCPUs (AMD EPYC).", "rev-vdW-DF2 single point in VASP, after a rough start in RPBE, 8 runs (168 to 173 atoms): 668 to 1,298 s each on 16 vCPUs (AMD EPYC, Intel Xeon).", "RPBE single point in VASP, after a rough start in RPBE, 8 runs (168 to 173 atoms): 597 to 1,052 s each on 16 vCPUs (AMD EPYC, Intel Xeon).", "HSE06-D3(BJ) single point in VASP, after a rough start in RPBE, 8 runs (168 to 173 atoms): 1,319 to 2,622 s each on 32 vCPUs (AMD EPYC, Intel Xeon).", "rev-vdW-DF2 single point of a molecule in VASP, after a rough start in RPBE, 2 runs (2 to 5 atoms): 38 to 49 s each on 8 vCPUs (AMD EPYC).", "RPBE single point of a molecule in VASP, after a rough start in RPBE, 2 runs (2 to 5 atoms): 20 to 23 s each on 8 vCPUs (AMD EPYC, Intel Xeon).", "HSE06-D3(BJ) single point of a molecule in VASP, after a rough start in RPBE, 2 runs (2 to 5 atoms): 27 to 42 s each on 8 vCPUs (AMD EPYC).", "r²SCAN+rVV10 force constants by finite differences in VASP, 7 runs (168 to 173 atoms): 15,241 to 22,173 s each on 32 vCPUs (AMD EPYC, Intel Xeon).", "r²SCAN+rVV10 force constants by finite differences in VASP, 2 runs (2 to 5 atoms): 320 to 1,068 s each on 8 vCPUs (AMD EPYC, Intel Xeon)."]}